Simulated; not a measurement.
{"formula": "CaAgSbTe3", "space_group": "P2_1/m", "property": "point defect", "of": {"defect": "Sn on Sb's site"}, "method": {"name": "r²SCAN+rVV10 supercell at one k-point, searched from several starting structures in PBEsol, corrected for its size, and set against HSE06's band edges", "program": "VASP 6.6.1, with our DFT code for the band edges and the permittivity, and pydefect 0.10.1 for the correction"}, "notes": ["Charges from +1 to −1 were calculated, in a supercell of 48 atoms whose images lie 11.6 Å apart. There, at one mean-value k-point, away from Γ, VASP relaxed eight defect structures with PBEsol, and then, with r²SCAN+rVV10, the best at each charge that the defect held. A relaxation stops, often at its first step in the second functional, once it is predicted to gain under 4 meV more in the first or 8 meV in the second, and that gain is counted. One that runs out of steps may have up to 50 meV left. The size correction (after Kumagai and Oba) uses a static permittivity of 28 to 100 by axis.", "Only the nearest neighbours are listed, so longer bonds may be left out.", "The remaining notes are on the crystal's structure and ground state.", "r²SCAN+rVV10 puts Cu's and Ag's filled d levels too high, so such a compound's gap is typically 0.6 to 1.1 eV too narrow, and can close.", "With spin–orbit coupling a gap in r²SCAN+rVV10 is usually too narrow, so it needn't be nearer the real one than the gap without."], "caution": "Some of these results are doubtful; see the notes after them.", "values": {"host_band_gap_eV": 1.22, "stable_charges": [0, -1], "transition_levels": [{"charges": "0/-1", "above_valence_band_eV": 0.0, "below_conduction_band_eV": 1.21, "kind": "shallow acceptor"}], "formation_energy_with_fermi_level_at_valence_band_top_eV": {"0": 0.56, "-1": 0.56}, "formation_energy_with_fermi_level_in_mid_gap_eV": -0.05, "growth_for_these_energies": {"favours_the_defect": "most", "chemical_potentials_from_elements_at_0_K_eV": {"Sn": -0.54, "Sb": -0.14}, "in_equilibrium_with": ["the phases into which the crystal would decompose, in its place", "solid Ag₂Te from the Materials Project", "solid Sb₂Te₃ from the Materials Project", "solid AgSnTe₂ (structure by analogy)"]}}, "structure": {"cell": {"a": 8.771, "b": 4.334, "c": 9.632, "beta": 102}, "sites": [["Ag", "2e", 0.0758, 0.25, 0.0797], ["Ca", "2e", 0.1802, 0.25, 0.7575], ["Sb", "2e", 0.6698, 0.25, 0.6532], ["Te", "2e", 0.0972, 0.25, 0.3831], ["Te", "2e", 0.5792, 0.25, 0.3379], ["Te", "2e", 0.7372, 0.25, 0.9901]], "relaxed_in": "r²SCAN+rVV10", "starting_structure": "a calculated one from the Alexandria database"}, "ground_state": {"method": "r²SCAN+rVV10", "program": "our DFT code", "energy_above_hull_meV_per_atom": 73, "magnetic_order": "none"}, "notes_on_the_results": {"notes": ["Aligned by the mean electrostatic potential, HSE06's valence-band top lies 0.26 eV below r²SCAN+rVV10's, and its conduction-band bottom 0.06 eV above r²SCAN+rVV10's, whose gap is 0.90 eV with the supercell's settings. These values leave out spin–orbit coupling, which narrows the ground state's gap by 0.22 eV. Unless it is said below, a deep level stays put while those edges move, so its depth changes by that edge's shift.", "The level (0/−1) is shallow: no deeper state of its hole was found by a search that began in PBEsol, and a hydrogen-like model with a calculated band mass of 0.52 free-electron masses binds it by under 0.01 eV.", "At a charge of −1, it has 6 Te at 3.08 to 3.19 Å and 2 Ag at 3.69 Å, where Sb had 6 Te at 2.97 to 3.18 Å and 2 Ag at 3.73 Å.", "These energies put the crystal 73 meV per atom above its competing phases of other formulas, so it is taken as level with them, which narrows the chemical potentials' range or fixes them.", "With the Fermi level at the valence-band top, the formation energy is 0.77 eV at a charge of +1. By these runs that charge is never stable, and in a larger cell the defect may not keep it.", "With the Fermi level less than 0.66 eV below the conduction-band bottom its energy is below zero, so it would form until it had pushed the Fermi level back. No growth is in equilibrium with so unstable a crystal. Its own atoms' chemical potentials are on average 0.07 eV higher than those that are used, and one element's may be many times that, which would shift the formation energies, but not the levels."], "on_the_method": {"known_error": "Twenty donors' levels were 0.15 eV from measured ones on average, but the seven deeper than 0.1 eV were 0.4 off and the worst 1.4; formation energies were 0.5 eV off for Schottky and Frenkel pairs, nearly all in halides, and a like calculation of neutral oxygen vacancies was 0.8 eV off."}}, "run_times": {"this_property": ["Our DFT code, r²SCAN single point, 2 runs (12 atoms): 12 s (30 k-points) and 23 s (120 k-points) on 4 vCPUs (AMD EPYC).", "Our DFT code, r²SCAN single point with band energies (12 atoms, 72 k-points, bands at 92 k-points): 21 s on 16 vCPUs (AMD EPYC).", "Our DFT code, r²SCAN single point with band energies, 3 runs (12 atoms): from 26 s (72 k-points, bands at 21 k-points) to 33 s (70 k-points, bands at 4 k-points) on 4 vCPUs, summing to 88 s.", "Our DFT code, HSE06 single point with band energies (12 atoms, 48 k-points, bands at 4 k-points): 3.1 min on 16 vCPUs (AMD EPYC).", "Our DFT code, HSE06 single point (12 atoms, 48 k-points): 1.9 min on 16 vCPUs (AMD EPYC).", "Our DFT code, r²SCAN DFPT Γ-point phonons, permittivity and Born charges with their ground state (12 atoms, 72 k-points, 216-point k-mesh for the density and further k-points of its own for the field's response): 8.4 min on 16 vCPUs (Intel Xeon).", "pydefect, finite-size charge corrections, 8 runs: 2 to 4 s each on 4 vCPUs (Intel Xeon), summing to 20 s.", "Its runs, timed or not, include those on the perfect crystal, and any on an element, but not those behind its hull of competing phases."]}}